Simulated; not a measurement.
{"formula": "SrZrSiO5", "space_group": "C2/c", "property": "orbital make-up of the electronic states", "method": {"name": "r²SCAN, with Löwdin's projections of the states", "program": "our DFT code", "known_error": "In our tests on 61 crystals, our DFT code and VASP agreed within 0.05 eV on a centre and 1 point on a share nine times in ten, but another choice of orbitals often changes a share by 10 to 60% of itself, and typically moves a centre by 0.1 eV, or by 0.3 for an early metal's d and 0.7 for a metal's p."}, "notes": ["Our DFT code projects the states on free atoms' orbitals, made orthogonal by Löwdin's method, and our own script averages over energy, so counts and shares are approximate.", "A shell's centre is the mean energy of the middle 80% of its filled states, over all its element's atoms, and its marks are the means around their 10% and 90% points. Its count includes its share of the bonds, so a formally empty shell has one too.", "What a shell has below the lowest energy that is counted, as in the 2s bands of N, O and F, is left out, so its count can be short.", "Energies are from the valence-band top, and states are counted down to −12 eV. A shell may have gaps between its marks, so its centre is a mean and needn't be a level. Weight in a distant band can pull a mark far out, and the centre too.", "The shares of the highest filled and the lowest empty state are means over any states that are degenerate with them. Those within 0.3 eV can differ, since a flatter band nearby can outweigh that state.", "The rest of the states lies in shells that aren't named, such as most elements' outer s, or in no orbital, as between the atoms. Most metals' empty p shells aren't projected on, so their neighbours' counts and shares take in part of that weight.", "The empty d shell of Sr is projected on for the shares, and not for the counts.", "The d shell of Sr is wide enough to take in part of the neighbours' states, so its weight in the filled states can be too high.", "The remaining notes are on the crystal's structure and ground state.", "The gap in r²SCAN is typically 20 to 30% too narrow, by our tests."], "values": {"filled_shells": {"Zr 4d": {"electrons_per_atom": 1.7, "centre_eV": -2.81, "lower_mark_eV": -4.7, "upper_mark_eV": -1.0}, "Si 3p": {"electrons_per_atom": 0.9, "centre_eV": -3.76, "lower_mark_eV": -4.4, "upper_mark_eV": -1.9}, "O 2p": {"electrons_per_atom": 5.1, "centre_eV": -1.98, "lower_mark_eV": -4.4, "upper_mark_eV": -0.4}}, "shares_within_0.3_eV_of_the_valence_band_top_percent": {"O 2p": 95, "Zr 4d": 1, "Sr 4d": 1, "the rest": 3}, "shares_within_0.3_eV_of_the_conduction_band_bottom_percent": {"Zr 4d": 80, "O 2p": 7, "Sr 4d": 4, "Si 3p": 2, "the rest": 6}, "shares_of_the_highest_filled_state_percent": {"O 2p": 95, "Sr 4d": 1, "the rest": 4}, "shares_of_the_lowest_empty_state_percent": {"Zr 4d": 76, "Sr 4d": 7, "O 2p": 6, "Si 3p": 1, "the rest": 10}}, "structure": {"cell": {"a": 6.883, "b": 9.187, "c": 7.451, "beta": 113.41}, "sites": [["Sr", "4e", 0, 0.3348, 0.25], ["Zr", "4a", 0, 0, 0], ["Si", "4e", 0, 0.683, 0.25], ["O", "4e", 0, 0.078, 0.25], ["O", "8f", 0.0968, 0.2138, 0.6245], ["O", "8f", 0.1792, 0.4264, 0.9017]], "relaxed_in": "r²SCAN", "starting_structure": "a calculated one from the Alexandria database"}, "ground_state": {"method": "r²SCAN", "program": "our DFT code", "energy_above_hull_meV_per_atom": 18, "magnetic_order": "none"}, "run_times": {"this_property": ["Our DFT code, r²SCAN single point with density of states, 2 runs (16 atoms, 100 k-points, 968-point k-mesh for the density of states): 25 to 28 s each on 16 vCPUs (AMD EPYC).", "Of these, the runs added for the analysis of the shells (methods run: r²SCAN) used 7.5 vCPU-minutes.", "Of these, the runs added for the analysis of the band edges (methods run: r²SCAN) used 6.7 vCPU-minutes.", "A calculation may also rest on runs that weren't added for it."]}}